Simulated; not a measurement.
{"formula": "Au2MnSn", "space_group": "P4/mmm", "property": "magnetocrystalline anisotropy and orbital moments", "method": {"name": "r²SCAN with spin–orbit coupling, in the projected form, by second variation, summed by tetrahedra", "program": "dft", "known_error": "On 20 ferromagnetic metals in our tests, given their measured structures and orders, it had the measured easy direction for 16 and the anisotropy constant within a factor of two for 10, but another order can reverse its sign. r²SCAN has no unique form for spins that can tilt. On 60 random magnets with small cells, in the DFT code but with smearing, older PAW data and coarser k-meshes, the spin–orbit part in its multicollinear form, which we trust less, differed from the projected form's by a median of 21%, and had the other sign for 6. In the projected form, second variation came within 10% of self-consistent runs for 56 of the 58 of those that had both."}, "notes": ["These values belong to the calculated collinear order, which may well not be the real one, and another order would have others.", "With so heavy an element, second variation can be a third off a self-consistent result.", "The anisotropy is for 0 K, and includes the dipolar energy. We haven't tested the orbital moments against measurements.", "The remaining notes are on the crystal's structure and ground state.", "r²SCAN can give a metal moments that are too large, or that the real one lacks, and can choose the wrong order."], "structure": {"cell": {"a": 3.501, "c": 6.159}, "sites": [["Au", "2g", 0, 0, 0.2256], ["Mn", "1c", 0.5, 0.5, 0], ["Sn", "1d", 0.5, 0.5, 0.5]], "relaxed_in": "r²SCAN", "starting_structure": "a calculated one from the Alexandria database"}, "values": {"anisotropy_constant_MJ_per_m3": -2.44, "anisotropy_energy_meV_per_magnetic_atom": -1.1, "easy_plane_at_right_angles_to": "c", "direction_is_clear_of_the_k_point_error": true, "field_that_turns_it_out_of_the_plane_T": 9.2, "spin_magnetisation_T": 0.67, "orbital_moments_μB": {"spins along c": {"Au": 0.017, "Mn": -0.001, "Sn": -0.002}, "spins along a": {"Au": 0.015, "Mn": -0.007, "Sn": -0.006}}}, "ground_state": {"method": "r²SCAN", "program": "dft", "energy_above_hull_meV_per_atom": 98, "magnetic_order": "ferromagnetic"}, "notes_on_the_results": {"notes": ["Spin–orbit coupling is added to the collinear state by second variation. In r²SCAN the spin moments within atomic spheres are Au 0.03, Mn 4.26, Sn −0.04 μB.", "The spins lie in the plane at right angles to c. Along c they cost 1.15 meV per magnetic atom more, so K = −2.44 MJ/m³, to within about 0.08 from the k-points and how they are summed.", "In meV per magnetic atom, the energy along a less that along c is made of −1.11 from spin–orbit coupling in second variation with smearing, +0.04 from removing the smearing and −0.08 from the dipolar fields between the atoms (without a sample's shape). Half the change in each element's spin–orbit energy is Au −1.64, Mn +0.22, Sn +0.26. That splits what two elements cause together equally between them, and would add up to the first part if second order were exact.", "Orbital moments are means over a site's atoms, projected on orthogonalised (Löwdin) atomic orbitals, in second variation, and positive where parallel to the atom's spin.", "As a magnet it has no easy axis, and so no magnetic hardness.", "The dipolar part is summed over the spin density of the run without spin–orbit coupling. It leaves out each atom's field on itself, taking an atom to be all the points that lie nearest to it.", "In its projected form, r²SCAN sees the spin density only along the direction that is being tested, so a tilt of the spins away from that direction has no exchange field.", "The finest k-mesh has 13,122 points. The directions' energies are summed on it by tetrahedra, which have no smearing but converge more slowly with the k-mesh. The density, the spin and orbital moments and the elements' shares have a Gaussian smearing of 0.1 eV. The PAW data and the cutoff, of 528 eV, are the defaults of the DFT code."]}, "run_times": {"this_property": ["r²SCAN single point (4 atoms, 486 k-points, spin-polarised): 23 s on 4 vCPUs (Intel Xeon).", "NumPy and SciPy, dipolar sum over the spin density: 5 s on 4 vCPUs (Intel Xeon).", "r²SCAN single point with force-theorem magnetic anisotropy, continued from the converged state, 2 runs (4 atoms, 486 k-points, spin-polarised): 2.7 min (3,888-point k-mesh for the non-self-consistent bands) and 4.3 min (13,122-point k-mesh for the non-self-consistent bands) on 4 vCPUs (Intel Xeon).", "Together these used 30 vCPU-minutes."]}}